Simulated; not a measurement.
{"formula": "In", "space_group": "Fm-3m", "property": "orbital make-up of the electronic states", "method": {"name": "r²SCAN, with Löwdin's projections of the states", "program": "our DFT code", "known_error": "In our tests on 61 crystals, our DFT code and VASP agreed within 0.05 eV on a centre and 1 point on a share nine times in ten, but another choice of orbitals often changes a share by 10 to 60% of itself, and typically moves a centre by 0.1 eV, or by 0.3 for an early metal's d and 0.7 for a metal's p."}, "notes": ["Our DFT code projects the states on free atoms' orbitals, made orthogonal by Löwdin's method, and our own script averages over energy, so counts and shares are approximate.", "A shell's centre is the mean energy of the middle 80% of its filled states, over all its element's atoms, and its marks are the means around their 10% and 90% points. Its count includes its share of the bonds, so a formally empty shell has one too.", "Energies are from the Fermi level, and states are counted down to −17 eV. A shell may have gaps between its marks, so its centre is a mean and needn't be a level. Weight in a distant band can pull a mark far out, and the centre too.", "Densities of states are of both spins, and are converged to about 5%, except beside narrow peaks and in dips. Those at the Fermi level are averaged over about 0.1 eV, so beside a steep edge they take in its tail.", "The rest of the states lies in shells that aren't named, such as most elements' outer s, or in no orbital, as between the atoms.", "These states are calculated without spin–orbit coupling, which would split In 5p."], "values": {"filled_shells": {"In 5s": {"electrons_per_atom": 1.3, "centre_eV": -4.49, "lower_mark_eV": -8.4, "upper_mark_eV": -1.0}, "In 5p": {"electrons_per_atom": 1.7, "centre_eV": -3.68, "lower_mark_eV": -7.9, "upper_mark_eV": -0.6}}, "states_at_the_fermi_level_per_eV_per_atom": 0.44, "mean_states_per_eV_per_atom_in_ranges_from_the_fermi_level": {"−1.5 to 0 eV": 0.44, "−0.3 to 0 eV": 0.38, "0 to 0.3 eV": 0.46, "0 to 1.5 eV": 0.47}, "shares_at_the_fermi_level_percent": {"In 5p": 65, "In 5s": 32, "the rest": 3}, "states_at_the_fermi_level_per_eV_per_atom_of_its_element": {"In 5s": 0.14, "In 5p": 0.28}}, "structure": {"cell": {"a": 4.717}, "sites": [["In", "4a", 0, 0, 0]], "relaxed_in": "r²SCAN", "starting_structure": "a calculated one from the Alexandria database"}, "ground_state": {"method": "r²SCAN", "program": "our DFT code", "energy_above_hull_meV_per_atom": 0, "magnetic_order": "none"}, "notes_on_the_results": {"notes": ["Within 1.5 eV of the Fermi level the density of states, per eV and atom and averaged over about 0.1 eV, is highest (0.50) at −1.15 eV. Within 1.5 eV of the Fermi level it is lowest (0.37) at −0.20 eV.", "The remaining notes are on the crystal's structure and ground state.", "The crystal's relaxation began in space group C2/m with 2 atoms in the primitive cell, and ended within 0.03 Å of the higher symmetry of space group Fm-3m."]}, "run_times": {"this_property": ["Our DFT code, r²SCAN single point with density of states (1 atom, 15×15×15 k-mesh, 28×28×28 k-mesh for the density of states): 5 s on 4 vCPUs (AMD EPYC)."]}}